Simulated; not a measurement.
{"formula": "Gd3SbO3", "space_group": "C2/m", "property": "Bader charges", "method": {"name": "r²SCAN, with Bader's analysis of the density", "program": "our DFT code", "known_error": "In our tests on over 100 crystals, our DFT code's and VASP's mean charges of an element differed by 0.01 e in the median, and by about 0.3 e at most, in perchlorates, where our DFT code's match a calculation with all the electrons."}, "notes": ["Sites are numbered by element in the order of the structure's list, and are given only where an element's atoms differ by 0.05 e or more.", "A Bader charge is not an oxidation state: in a salt it's usually smaller, and in an alloy it also counts how the atoms share the space.", "Our own script averages the atoms' charges, and gives any maximum of the density on a bond between two like atoms of a non-metal or metalloid to those atoms.", "The values leave out spin–orbit coupling.", "The remaining notes are on the crystal's structure and ground state.", "r²SCAN can choose the wrong magnetic order, or give one to a crystal that really has none."], "structure": {"cell": {"a": 13.265, "b": 3.913, "c": 11.856, "beta": 118.58}, "sites": [["Gd", "4i", 0.1195, 0, 0.4423], ["Gd", "4i", 0.1286, 0, 0.8995], ["Gd", "4i", 0.3442, 0, 0.7932], ["Sb", "4i", 0.3796, 0, 0.3188], ["O", "4i", 0.0632, 0, 0.1969], ["O", "4i", 0.3105, 0, 0.5903], ["O", "4i", 0.338, 0, 0.9869]], "relaxed_in": "r²SCAN", "starting_structure": "a measured one from the Crystallography Open Database"}, "values": {"mean_charges_e": {"Gd": 1.97, "Sb": -1.67, "O": -1.41}, "charges_of_unlike_sites_e": {"O1": -1.42, "O2": -1.38, "O3": -1.44}, "mean_basin_volumes_Å3": {"Gd": 16.5, "Sb": 40.2, "O": 15.2}}, "ground_state": {"method": "r²SCAN", "program": "our DFT code", "energy_above_hull_meV_per_atom": 13, "magnetic_order": "antiferromagnetic"}, "notes_on_the_results": {"notes": ["The remaining notes are on the crystal's structure and ground state.", "At its size, the gap in r²SCAN is typically 20 to 40% too narrow, by our tests, and can be under half the real one."]}, "run_times": {"this_property": ["Our DFT code, r²SCAN single point with Bader charges (28 atoms, 80 k-points, spin-polarised): 76 s on 16 vCPUs (AMD EPYC)."]}}